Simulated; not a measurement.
{"formula": "BaPdPtGa2", "space_group": "P4/nmm", "property": "optical response and colour of a metal", "method": {"name": "r²SCAN", "program": "dft", "known_error": "In our tests on 21 metals, its reflectance near 633 nm missed the measured one by 4 percentage points in the median, but by 19 to 28 in copper, TiN and AuAl₂, and in an earlier test by 38 in VN."}, "notes": ["The spectrum is that of independent particles, without local fields or spin–orbit coupling. The free electrons' damping isn't calculated, but taken as 0.1 eV. The transitions between bands are smeared by 0.1 eV, and their lifetimes, which would smooth peaks and dips, are left out.", "A reflectance is a flat surface's at normal incidence, and the colour is that of its mirror reflection in daylight. They and ε are means over polarisations. The film is free-standing and has that mean ε, and the sunlight is AM1.5G. The sphere is far smaller than the wavelength, and a value for a range is a mean over photon energy.", "The lowest plasmon is taken as the first energy at which ε₁ rises through zero with an ε₂ under 2, or under 5 if that zero is sharp. The strongest peak of energy loss can lie far higher. Over 8 eV ε₁ often grazes zero, so the plasmon can be many eV wide, and another zero could have counted. Its energy hasn't been tested against measurement."], "structure": {"origin_choice": 2, "cell": {"a": 4.533, "c": 10.254}, "sites": [["Ba", "2c", 0.25, 0.25, 0.2461], ["Pd", "2a", 0.75, 0.25, 0], ["Pt", "2c", 0.25, 0.25, 0.6242], ["Ga", "2b", 0.75, 0.25, 0.5], ["Ga", "2c", 0.25, 0.25, 0.8825]], "relaxed_in": "r²SCAN", "starting_structure": "a calculated one from the Open Quantum Materials Database"}, "values": {"unscreened_plasma_energy_of_free_electrons_eV": 4.5, "least_unscreened_plasma_energy_over_polarisations_eV": 2.65, "polarisation_of_plasmon_and_onset": "across c", "lowest_plasmon_eV": 11.75, "interband_onset_eV": null, "reflectance_percent": {"450 nm": 44, "550 nm": 62, "633 nm": 62, "650 nm": 63}, "permittivity_at_633_nm": {"ε1": -7.8, "ε2": 13}, "interband_ε2": {"0.5 eV": 62, "0.75 eV": 46, "1 eV": 35, "1.25 eV": 26, "1.5 eV": 22, "2 eV": 13, "3 eV": 7.7, "5 eV": 5.8}, "plasmonic_quality_−ε1/ε2_at_633_nm": 0.6, "colour_CIELAB": {"L*": 82, "a*": -4, "b*": 14, "C*": 15}, "sunlight_absorbed_by_an_opaque_piece_percent": 36, "daylight_through_a_10_nm_film_percent": 35, "width_of_hyperbolic_range_eV": 0.0, "absorption_of_a_small_sphere_in_water_um2_per_um3": {"400 to 700 nm": 27, "700 to 1350 nm": 5.3}, "mean_interband_ε2_from_800_to_2500_nm": 36}, "ground_state": {"method": "r²SCAN", "program": "dft", "energy_above_hull_meV_per_atom": 19, "magnetic_order": "none"}, "notes_on_the_results": {"notes": ["The free electrons' plasma energy is 4.50 eV (5.2 across c and 2.6 along c). The plasmon is given for light polarised across c, where the crystal conducts best. That polarisation's ε₁ first rises through zero at 5.45 eV, but with an ε₂ of 4.2 that is too damped to count as a plasmon. With such a loss a zero counts only if its width is under a fifth of its energy, and this one's width is 5.21 eV. The lowest zero that is sharp, or has little loss, is the plasmon at 11.75 eV.", "Up to 8 eV, the mean ε₂ of the transitions between bands has a local peak of 8.1 at 3.2 eV. For light polarised across c, the ε₂ of the transitions between bands is already over 1 at 0.3 eV, the lowest energy that is looked at, so no onset is given. A clear window, in which it stays under 1 just above the plasmon, is looked for only where the plasmon lies under 5 eV.", "At 633 nm, by axis, ε is −5.2 + 14i across c and −13 + 12i along c. Depending on the polarisation, it reflects 56% across c and 72% along c, a contrast of 16 points.", "Between 0.5 and 5 eV, a small sphere of it in water absorbs with its most prominent peak at 2.72 eV, where its cross-section for each volume is 43 μm² per μm³ and ε is −1.5 + 4.6i for the polarisation that absorbs most. By 5 eV that cross-section has risen further, to 67. The sphere's plasmon needs ε₁ near −3.5 and a small ε₂.", "From 3.50 eV to 4.59 eV, ε₁ is negative for one polarisation and positive for another, and that is the widest of several such stretches. But to count as hyperbolic it has to be larger in size than ε₂ in both, and no such range is 0.05 eV wide. Within that stretch it comes nearest at 4.15 eV, where ε is −1.2 + 5.4i across c and 1.4 + 6.7i along c."]}, "run_times": {"this_property": ["r²SCAN single point with independent-particle optics (10 atoms, 294 k-points, 91 empty bands, k·p interpolation between the k-points): 29 min on 4 vCPUs (AMD EPYC)."]}}